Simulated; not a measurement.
{"material": "I4₁/amd YSi₂(001) on Cmcm TiSi₂(010)", "family": "joints between two conductors", "design": {"substrate": "TiSi2 Cmcm", "film": "YSi2", "fit": 1}, "method": "One abrupt interface between two stoichiometric slabs in vacuum, at 0 K, with the film strained to the substrate. Indices are on the axes of each space group's standard setting. Each crystal was relaxed beforehand in r²SCAN+rVV10 in VASP. The learned potential PET-MAD ranked its faces and endings, and with D3 chose the arrangement, and but for magnetic metals and some other magnets set the film's thinning and inner displacements and each slab's far face, which DFT holds as they are. r²SCAN+rVV10 in our DFT code (PAW, 480 eV, dipole correction) relaxed up to 6 Å on each side of the interface, and the same atoms of each slab alone, for up to three pairs of endings. The values are those of the pair with the highest work of separation less the cost of its two cuts, which is the potential's less what the bare slabs gain in DFT.", "check_against_measurements": {"summary": "The works were compared with published values for 30 pairs. The 6 pairs of solid elements, whose values rest on estimated surface energies, were 0.27 J/m² off (root mean square), but the 24 of a metal on a carbide, nitride or boride, mostly measured as liquid drops and then raised by 28% (the median by which the solid metals' calculated surface energies exceed their liquids' measured surface tensions), were 1.3 J/m² too high on average, and their differences hardly beat predicting none (1.15 against 1.26 J/m²). The work functions of 41 faces, nearly all of elements, were 0.31 eV off, and 0.11 eV too low on average. Works between other compounds, and the distance, are unchecked. About a fifth of the library was added after this comparison: most of its magnets, ordered alloys and semimetals, every crystal of over 24 atoms, and those with Pr, Nd or a noble gas.", "properties": {"work of separation": {"bar": "missed, with an error in a change of 1.18 J/m², against a bar of 0.45 and 1.44 for predicting no change", "least_change_taken_as_resolved": "1.45 J/m²"}, "contact potential": {"bar": "missed, with an error in a change of 0.41 eV, against a bar of 0.30 and 0.82 for predicting no change", "least_change_taken_as_resolved": "0.45 eV"}}}, "warnings": ["Nothing tests how far the two crystals would react in time, or whether this interface could be grown. Other faces, endings or oxygen contents can give very different values."], "substrate": {"formula": "TiSi2", "space_group": "Cmcm", "lattice_lengths_A": [3.522, 13.501, 3.563], "face": "(010)", "cells_in_the_ending": 1, "outer_planes_before_relaxing": "Ti, Si at 0.6 Å, Si at 2.2 Å, Ti at 2.8 Å", "on_the_relaxed_bare_face": "each element's outermost atom lies at a depth of 0.0 Å for Ti and 0.1 Å for Si", "bare_work_function_eV": 3.69}, "film": {"formula": "YSi2", "space_group": "I4_1/amd", "lattice_lengths_A": [3.953, 3.953, 14.593], "face": "(001)", "cells_in_the_ending": 1, "outer_planes_before_relaxing": "Si, Y at 1.2 Å, Si at 2.4 Å", "on_the_relaxed_bare_face": "each element's outermost atom lies at a depth of 0.0 Å for Si and 1.1 Å for Y", "note": "The lattice lengths are the unstrained crystal's, and the bare levels the strained film's.", "bare_work_function_eV": 4.47}, "fit": "4 cells of YSi₂(001) on 5 of TiSi₂(010), with [100] along [201], in 62.8 Å² and 108 atoms; the film is strained by +0.8% and −0.4% in the plane and −0.2% along its normal", "values": {"work_of_separation_J_per_m2": 2.52, "shortest_distance_across_A": 2.43, "contact_potential_eV": 0.78}, "standard_errors": {}, "definitions": {"work_of_separation_J_per_m2": "The energy to part the interface into two relaxed slabs, with the film still strained.", "shortest_distance_across_A": "The shortest distance between an atom of the substrate and one of the film.", "contact_potential_eV": "The film's work function less the substrate's, on the bare faces that join."}, "search": ["the learned potential PET-MAD, with D3's dispersion, relaxed 30 placings of 3 pairs of endings, and has a work of separation of 2.75 J/m² for this one", "TiSi₂ ends, before relaxing and in one cell of its face, in Ti, Si at 0.6 Å, Si at 2.2 Å, Ti at 2.8 Å", "YSi₂ ends, before relaxing and in one cell of its face, in Si, Y at 1.2 Å, Si at 2.4 Å"], "other_endings": ["in the same DFT with TiSi₂ ending in Si, Ti at 0.6 Å, Si₂ at 2.6 Å, which ranks 0.11 J/m² behind: contact potential +0.21 eV and work of separation 2.26 J/m², with a bare work function of 4.26 eV for TiSi₂ and Si–Si nearest across (its joined cell's furthest atom, of Si, moved 1.06 Å)", "in the same DFT with TiSi₂ ending in Si₂, Ti at 2.0 Å, Si at 2.6 Å, which ranks 0.71 J/m² behind: contact potential −0.83 eV and work of separation 1.77 J/m², with a bare work function of 5.30 eV for TiSi₂ and Si–Si nearest across (its joined cell's furthest atom, of Si, moved 0.86 Å)"], "bonding": "shortest distance across 2.43 Å (Si–Si, the film's atom first); contacts within 1.17 times their covalent radii and 0.7 Å of both atoms' shortest: Si–Si 3.2 per nm² at 2.43 Å, Si–Ti 12.7 per nm² at 2.44–2.84 Å, Y–Si 3.2 per nm² at 3.19–3.21 Å, Y–Ti 1.6 per nm² at 3.39 Å", "structure": {"cell_A": [[-7.045, 3.563, 0.0], [-3.522, -7.127, 0.0], [0.0, 0.0, 40.32]], "symbols": "Si Si Ti Si Si Ti Si Si Ti Si Si Ti Si Si Ti Si Si Ti Si Si Ti Si Si Ti Si Si Ti Si Si Ti Si Si Ti Si Si Ti Si Si Ti Si Si Ti Si Si Ti Si Si Ti Si Si Ti Si Si Ti Si Si Ti Si Si Ti Si Y Si Si Y Si Si Y Si Si Y Si Si Y Si Si Y Si Si Y Si Si Y Si Si Y Si Si Y Si Si Y Si Si Y Si Si Y Si Si Y Si Si Y Si Si Y Si", "substrate_atoms": 60, "positions_from_the_learned_potential_A": [[-7.05, -2.67, 7.03], [-5.29, -0.88, 7.05], [-5.29, -2.67, 9.06], [-7.05, -0.89, 9.55], [-3.52, -2.67, 11.16], [-5.28, -0.89, 11.78], [-5.28, -2.67, 13.74], [-7.05, -0.89, 13.77], [-7.04, -2.68, 15.72], [-5.29, -0.91, 16.35], [-5.23, -2.66, 18.04], [-3.58, -0.82, 18.39], [-7.05, 0.89, 7.03], [-8.81, -4.45, 7.05], [-5.29, 0.89, 9.06], [-7.05, 2.67, 9.55], [-3.52, 0.89, 11.16], [-5.28, 2.67, 11.78], [-5.28, 0.89, 13.73], [-7.04, 2.67, 13.77], [-7.05, 0.9, 15.72], [-8.81, -4.45, 16.24], [-5.29, 0.95, 17.81], [-6.99, -4.41, 18.55], [-3.53, -2.67, 7.03], [-1.76, -0.88, 7.05], [-1.76, -2.67, 9.06], [-3.53, -0.89, 9.55], [-7.05, 0.89, 11.16], [-1.76, -0.89, 11.78], [-1.76, -2.67, 13.74], [-3.52, -0.89, 13.77], [-3.52, -2.67, 15.72], [-1.77, -0.91, 16.39], [-1.81, -2.68, 18.04], [-7.1, 2.62, 18.55], [-3.53, 0.89, 7.03], [-5.29, -4.45, 7.05], [-1.76, 0.89, 9.06], [-7.05, -4.45, 9.55], [-3.52, -6.24, 11.16], [-5.28, -4.45, 11.78], [-5.28, -6.23, 13.74], [-7.05, -4.45, 13.77], [-3.51, 0.9, 15.72], [-5.28, -4.44, 16.39], [-1.76, 0.89, 17.96], [-3.46, -4.52, 18.38], [-3.53, -6.23, 7.03], [-8.81, -0.88, 7.05], [-8.81, -2.67, 9.06], [-3.53, -4.45, 9.55], [-7.05, -2.67, 11.16], [-8.81, -0.89, 11.78], [-8.81, -2.67, 13.73], [-3.53, -4.45, 13.77], [-3.54, -6.24, 15.72], [-8.8, -0.87, 16.36], [-8.8, -2.73, 17.81], [-7.04, -0.89, 18.44], [-3.51, -2.68, 33.29], [-6.15, -3.57, 32.2], [-3.5, -2.67, 31.0], [-5.27, -1.79, 29.75], [-4.39, -4.46, 28.57], [-5.27, -1.79, 27.45], [-6.15, -3.57, 26.21], [-3.51, -2.68, 25.1], [-6.12, -3.5, 23.88], [-4.36, -4.37, 22.58], [-5.26, -1.88, 21.17], [-5.91, 0.84, 20.15], [-7.04, -0.89, 33.29], [-9.67, -1.78, 32.2], [-7.03, -0.89, 31.0], [-8.79, -0.01, 29.75], [-7.91, -2.68, 28.57], [-8.79, -0.0, 27.45], [-9.67, -1.79, 26.21], [-7.03, -0.9, 25.13], [-9.62, -1.68, 23.86], [-7.83, -2.54, 22.58], [-1.77, -3.45, 21.14], [-2.16, -0.41, 20.32], [-5.28, -6.24, 33.29], [-4.39, -0.0, 32.2], [-5.27, -6.24, 31.0], [-7.03, -5.35, 29.75], [-2.63, -0.9, 28.57], [-7.03, -5.35, 27.45], [-4.39, -0.01, 26.21], [-1.75, 0.88, 25.03], [-4.45, -0.11, 23.86], [-2.66, -0.97, 22.59], [-3.63, 1.78, 21.8], [-8.15, -2.61, 20.16], [-8.8, -4.46, 33.29], [-7.91, 1.78, 32.2], [-8.79, -4.46, 31.0], [-10.55, -3.57, 29.75], [-6.15, 0.88, 28.57], [-10.55, -3.57, 27.45], [-7.91, 1.78, 26.21], [-5.27, 2.67, 25.04], [-7.94, 1.71, 23.88], [-6.24, 0.75, 22.57], [-10.44, -3.57, 21.79], [-4.87, -4.94, 20.32]], "relaxed_positions_A": [[-7.05, -2.67, 7.03], [-5.29, -0.88, 7.05], [-5.29, -2.67, 9.06], [-7.05, -0.89, 9.55], [-3.52, -2.67, 11.16], [-5.28, -0.89, 11.78], [-5.28, -2.67, 13.76], [-7.05, -0.89, 13.77], [-7.04, -2.68, 15.74], [-5.3, -0.92, 16.38], [-5.25, -2.67, 18.05], [-3.57, -0.84, 18.41], [-7.05, 0.89, 7.03], [-8.81, -4.45, 7.05], [-5.29, 0.89, 9.06], [-7.05, 2.67, 9.55], [-3.52, 0.89, 11.16], [-5.28, 2.67, 11.78], [-5.28, 0.89, 13.75], [-7.05, 2.67, 13.77], [-7.05, 0.9, 15.74], [-8.81, -4.45, 16.28], [-5.28, 0.93, 17.84], [-7.02, -4.42, 18.56], [-3.53, -2.67, 7.03], [-1.76, -0.88, 7.05], [-1.76, -2.67, 9.06], [-3.53, -0.89, 9.55], [-7.05, 0.89, 11.16], [-1.76, -0.89, 11.78], [-1.76, -2.67, 13.76], [-3.52, -0.89, 13.78], [-3.52, -2.67, 15.74], [-1.76, -0.9, 16.43], [-1.8, -2.68, 18.05], [-7.08, 2.63, 18.56], [-3.53, 0.89, 7.03], [-5.29, -4.45, 7.05], [-1.76, 0.89, 9.06], [-7.05, -4.45, 9.55], [-3.52, -6.24, 11.16], [-5.28, -4.45, 11.78], [-5.28, -6.24, 13.75], [-7.04, -4.45, 13.77], [-3.51, 0.89, 15.74], [-5.28, -4.44, 16.43], [-1.76, 0.89, 18.02], [-3.47, -4.51, 18.41], [-3.53, -6.23, 7.03], [-8.81, -0.88, 7.05], [-8.81, -2.67, 9.06], [-3.53, -4.45, 9.55], [-7.05, -2.67, 11.16], [-8.81, -0.89, 11.78], [-8.81, -2.67, 13.75], [-3.52, -4.45, 13.78], [-3.54, -6.24, 15.74], [-8.79, -0.86, 16.38], [-8.81, -2.71, 17.85], [-7.04, -0.89, 18.46], [-3.52, -2.68, 33.45], [-6.15, -3.57, 32.36], [-3.51, -2.67, 31.17], [-5.27, -1.79, 29.92], [-4.39, -4.46, 28.73], [-5.27, -1.79, 27.61], [-6.15, -3.57, 26.37], [-3.51, -2.68, 25.22], [-6.15, -3.5, 24.01], [-4.36, -4.35, 22.64], [-5.26, -1.9, 21.17], [-5.92, 0.86, 20.18], [-7.04, -0.89, 33.45], [-9.67, -1.78, 32.36], [-7.03, -0.89, 31.17], [-8.79, -0.01, 29.92], [-7.91, -2.68, 28.73], [-8.79, -0.01, 27.61], [-9.67, -1.79, 26.37], [-7.03, -0.9, 25.25], [-9.62, -1.68, 23.96], [-7.82, -2.52, 22.62], [-1.78, -3.44, 21.16], [-2.16, -0.38, 20.35], [-5.28, -6.24, 33.45], [-4.39, -0.0, 32.36], [-5.27, -6.24, 31.17], [-7.03, -5.35, 29.92], [-2.63, -0.9, 28.73], [-7.03, -5.35, 27.61], [-4.39, -0.01, 26.37], [-1.75, 0.89, 25.19], [-4.45, -0.1, 23.96], [-2.67, -0.99, 22.65], [-3.62, 1.77, 21.87], [-8.15, -2.64, 20.19], [-8.8, -4.46, 33.45], [-7.91, 1.78, 32.36], [-8.79, -4.46, 31.17], [-10.55, -3.57, 29.92], [-6.15, 0.88, 28.73], [-10.55, -3.57, 27.61], [-7.91, 1.78, 26.37], [-5.27, 2.67, 25.21], [-7.92, 1.71, 24.01], [-6.26, 0.74, 22.61], [-10.45, -3.55, 21.87], [-4.88, -4.97, 20.35]], "largest_force_eV_per_A": 0.018}, "run_times": ["structure search with the learned potential PET-MAD and D3 (108 atoms): 195 s on 16 vCPUs (AMD EPYC).", "r²SCAN+rVV10 relaxation of a slab in our DFT code, 7 runs (48 to 108 atoms): 22 to 183 s each on 16 vCPUs (AMD EPYC).", "r²SCAN+rVV10 single point of a slab in our DFT code, 7 runs (48 to 108 atoms): 12 to 88 s each on 16 vCPUs (AMD EPYC)."]}